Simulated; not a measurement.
{"step": "IrCl(CO)2* → Ir(CO)2* + Cl*", "face": "IrAl(110)", "about": "Part of a network of reactions for the thermal atomic layer deposition of IrAl on itself. The slab was cut from the crystal at rev-vdW-DF2's lattice (a = 3.006 Å), and is 6.5 Å thick, with its lowest 50% of atoms held and Al and Ir outermost. In rev-vdW-DF2 it had the lowest surface energy, by only 1 to 3%, of 8 endings of 5 low-index faces that aren't polar, each in its smallest cell, at chemical potentials midway between those of the film's equilibria with its two neighbouring solids. In rev-vdW-DF2's tests of this slab with Cl, CO and an adatom, a finer k-mesh than the energies' moved an energy of adsorption by up to 0.04 eV (2.2%), a wider cell (where the site was the same) by 0.02 eV (1.0%), and more held layers by 0.08 eV (4.1%), where the percentages are of those energies' mean size.", "method": "Plane-wave PAW DFT in our DFT code. rev-vdW-DF2 made the structures and vibrations, from starts that learned potentials proposed, and r²SCAN+rVV10, optB88-vdW and RPBE are single points on those structures. optB88-vdW is close kin to rev-vdW-DF2, so their agreement shows little, and RPBE has no dispersion, so it binds large fragments too weakly. A star marks what is adsorbed. Each fragment is alone in its cell on a clean face, where a film that grows is crowded and rough. Energies are electronic, with no zero-point energy unless they say so. The slab is Al32Ir32, with its lowest 32 atoms held, in a cell of 1.02 nm² by 25 Å, with a dipole correction. Its k-mesh is 2×2 shifted for structures and 3×3 for energies, which are extrapolated from a Gaussian smearing of 0.2 eV. Each energy had a search for lower electronic states. rev-vdW-DF2's also tested for a magnet, and the other methods have spin only where it found one. Wavenumbers are with the slab held still, so by the reduced mass the stretch of a bond to one of its atoms is too low, by up to about half where that atom is much the lighter. Reactants and products are each at their lowest found, and apart, from runs that aren't among those timed here. Atoms count as bonded within 1.22 times the sum of their covalent radii plus 0.1 Å, and hollows of different stacking aren't told apart.", "search": "The learned potential PET-MAD began 18 scans and 40 guesses with the bonds half made, and refined the lowest, which it also tried at 24 other places. Another learned potential climbed from 32 copies of the lowest tops. DFT tried 4 of the lowest paths, and a lower one may exist. Moves between sites and conformers are taken to be faster than the step. One calculator jumped between all these structures, which is the likely cause of any warning on its trajectory's energy.", "known_errors": ["Against 15 barriers of small molecules on Ru, Rh, Ir and NiAl, derived from measurements (three are those of functionals that match molecular beams, one of them RPBE), the mean absolute error was 0.41 eV (46% of the mean size) in rev-vdW-DF2, 0.50 (55%) in r²SCAN+rVV10, 0.35 (39%) in optB88-vdW and 0.16 (18%) in RPBE. On average rev-vdW-DF2 put the 7 from the gas 0.56 eV (77%) too low, the 5 splittings on the surface 0.29 eV (31%) too low and the 3 recombinations 0.28 eV (22%) too high. In rev-vdW-DF2, 29 differences between them of over 0.2 eV (0.87 on average) were 58% off, and 86% had the right sign. So rev-vdW-DF2 missed our pass mark (0.2 eV and 25%, with differences under 50% off and 85% right in sign). RPBE met it. Trends between faces are barely tested. No measured case had a halogen, a precursor or a large ligand, or was on Mo or a silicide.", "In all 26 whole reactions that were checked against tabulated enthalpies (of metal halides, carbonyls and RuO₄), all four methods put the way from the gaseous precursor to the film too far uphill, by a mean 1.6 to 1.9 eV a molecule (47% to 57% of the mean size). Their spread doesn't show this error, and how it's shared among the steps is unknown.", "A random 162 steps were searched again on PET-MAD alone, about three times as hard and from another seed. In rev-vdW-DF2 its top was over 0.1 eV lower (about 14% of a typical barrier) in 24, and that much higher in 11. Only 10 of the lower ones were converged saddles that lead to the products, and those were at most 0.5 eV lower.", "As a test of the program alone, VASP made r²SCAN+rVV10 single points on the same structures for 1099 steps of smaller fragments without spin. Its barriers differed from our DFT code's by a mean 0.004 eV (0.6% of their mean size), and by at most 0.03."], "outcome": "The top is a saddle that was converged on DFT's forces, with a negative curvature along its mode. DFT relaxations from its two sides gave the structures before and after it. Those could stop at 0.05 eV/Å, so either may be a shelf and no true minimum.", "top_above_the_reactants_eV": {"rev-vdW-DF2": 0.32, "r²SCAN+rVV10": 0.35, "optB88-vdW": 0.3, "RPBE": 0.45, "range": "0.15 eV, 42% of their mean size (0.05 eV without RPBE)"}, "reaction_energy_eV": {"rev-vdW-DF2": -0.34, "r²SCAN+rVV10": -0.3, "optB88-vdW": -0.42, "RPBE": -0.42, "range": "0.12 eV, 32% of their mean size (0.12 eV without RPBE)", "signs": "agree"}, "rates": {"about": "By transition-state theory, at kT/h over the highest in free energy of the top and the two sides, with no tunnelling, diffusion or count of equivalent paths. Where two fragments meet, a constant is per site, and is to be multiplied by both coverages. The adsorbate's atoms vibrate harmonically on a rigid slab, with imaginary modes and those under 50 cm⁻¹ raised to that, which understates the entropy of what is loosely bound.", "°C": [200, 300, 400], "forward": {"rev-vdW-DF2_zero_point_change_to_the_top_eV": 0.0, "rev-vdW-DF2_prefactor_over_the_top_at_300_°C_per_s": "1.2e+12", "log10_rate_constant_per_s": {"rev-vdW-DF2": [8.7, 9.3, 9.7], "r²SCAN+rVV10": [8.4, 9.0, 9.5], "optB88-vdW": [8.9, 9.5, 9.8], "RPBE": [7.4, 8.2, 8.7], "range": [1.5, 1.3, 1.1], "range_without_RPBE": [0.5, 0.5, 0.3]}}, "backward": {"rev-vdW-DF2_zero_point_change_to_the_top_eV": 0.01, "rev-vdW-DF2_prefactor_over_the_top_at_300_°C_per_s": "1.4e+11", "log10_rate_constant_per_s": {"rev-vdW-DF2": [4.0, 5.2, 6.1], "r²SCAN+rVV10": [4.2, 5.3, 6.2], "optB88-vdW": [3.4, 4.7, 5.6], "RPBE": [1.8, 3.4, 4.5], "range": [2.4, 1.9, 1.7], "range_without_RPBE": [0.8, 0.6, 0.6]}}}, "in_rev-vdW-DF2": {"apart": {"IrCl(CO)2*": "Ir to 2 Al and 2 Ir; C to 1 Ir; Cl to 1 Ir", "Ir(CO)2*": "Ir to 2 Al and 2 Ir", "Cl*": "Cl to 2 Al and 1 Ir"}, "along_the_path": {"before": {"eV_against_the_top_on_the_structures_mesh": -0.1, "parting_Ir1–Cl6_Å": 2.64, "bonded": "Ir to 1 Al and 2 Ir; C to 1 Al and 1 Ir; O to 1 Al; Cl to 1 Al and 1 Ir"}, "top": {"eV_against_the_top_on_the_structures_mesh": 0.0, "parting_Ir1–Cl6_Å": 3.21, "bonded": "Ir to 1 Al and 2 Ir; C to 1 Al and 1 Ir; O to 1 Al; Cl to 1 Al and 2 Ir"}, "after": {"eV_against_the_top_on_the_structures_mesh": -0.25, "parting_Ir1–Cl6_Å": 4.98, "bonded": "Ir to 1 Al and 2 Ir; C to 1 Al and 1 Ir; O to 1 Al; Cl to 2 Al and 1 Ir"}}, "at_the_top": {"bonds_to_the_slab_Å": {"Ir1–Al(s)": [2.5], "Ir1–Ir(s)": [2.73, 2.76], "C2–Ir(s)": [2.03], "C2–Al(s)": [2.39], "O3–Al(s)": [1.96], "Cl6–Al(s)": [2.38], "Cl6–Ir(s)": [2.6, 2.78]}, "own_bonds_Å": {"Ir1–C2": 1.88, "C2–O3": 1.26, "Ir1–C4": 1.85, "C4–O5": 1.16}, "bader_charge_e": -1.63, "bader_charges_e": {"Ir1": -0.13, "C2": 0.52, "O3": -1.26, "C4": 0.91, "O5": -1.09, "Cl6": -0.58}, "work_function_eV": {"clean": 5.22, "with_it": 5.59}, "d_band_centre_of_the_bonded_atoms_when_clean_eV": -1.69, "largest_move_of_a_slab_atom_Å": 0.23, "wavenumbers_cm-1": "24i 42 55 84 89 115 118 173 204 331 420 444 469 519 539 679 1441 1992", "structure_Å": "Ir1 0.00 0.00 1.96; C2 -0.81 -1.67 1.64; O3 -0.68 -2.86 2.01; C4 0.90 -0.22 3.57; O5 1.51 -0.42 4.54; Cl6 0.50 3.17 1.86; Al(s) 1.36 -0.93 0.08; Ir(s) 0.45 1.59 -0.21; Ir(s) -1.51 -0.97 -0.13; Al(s) -0.50 -3.53 0.18; Al(s) -0.62 4.06 -0.04; Ir(s) 2.14 3.91 -0.26"}}, "run_times": ["a search for a fragment's poses with the learned potential PET-MAD (70 atoms): 417 s on 16 vCPUs (AMD EPYC).", "a search for a step's saddles with the learned potential PET-MAD (70 atoms): 533 s on 16 vCPUs (Intel Xeon).", "rev-vdW-DF2 search for a saddle and its ends in our DFT code, with the learned potential PET-MAD choosing the steps, 2 runs (70 atoms): 255 to 785 s each on 16 vCPUs (AMD EPYC, Intel Xeon).", "rev-vdW-DF2 relaxation of a slab in our DFT code (64 atoms): 18 s on 16 vCPUs (AMD EPYC).", "rev-vdW-DF2 single point on a slab in our DFT code, with a search for lower electronic states, 3 runs (64 to 70 atoms): 13 to 212 s each on 16 vCPUs (AMD EPYC).", "r²SCAN+rVV10 single point on a slab in our DFT code, with a search for lower electronic states, 2 runs (64 to 70 atoms): 79 to 405 s each on 16 vCPUs (AMD EPYC, Intel Xeon).", "optB88-vdW single point on a slab in our DFT code, with a search for lower electronic states, 2 runs (64 to 70 atoms): 30 to 38 s each on 16 vCPUs (AMD EPYC).", "RPBE single point on a slab in our DFT code, with a search for lower electronic states, 2 runs (64 to 70 atoms): 19 to 28 s each on 16 vCPUs (AMD EPYC).", "searches for saddles and their ends with a learned potential, and not DFT (70 atoms): 32 s on one shared H100.", "rev-vdW-DF2 force constants of an adsorbate by finite differences in our DFT code (70 atoms): 434 s on 16 vCPUs (AMD EPYC)."]}